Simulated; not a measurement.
{"material": "I4/mmm WSi₂(001) on P6₃/mmc Pr(0001)", "family": "joints between two conductors", "design": {"substrate": "Pr", "film": "WSi2", "fit": 1}, "method": "One abrupt interface between two stoichiometric slabs in vacuum, at 0 K, with the film strained to the substrate. Indices are on the axes of each space group's standard setting. Each crystal was relaxed beforehand in r²SCAN+rVV10 in VASP. The learned potential PET-MAD ranked its faces and endings, and with D3 chose the arrangement, and but for magnetic metals and some other magnets set the film's thinning and inner displacements and each slab's far face, which DFT holds as they are. r²SCAN+rVV10 in our DFT code (PAW, 480 eV, dipole correction) relaxed up to 6 Å on each side of the interface, and the same atoms of each slab alone, for up to three pairs of endings. The values are those of the pair with the highest work of separation less the cost of its two cuts, which is the potential's less what the bare slabs gain in DFT.", "check_against_measurements": {"summary": "The works were compared with published values for 30 pairs. The 6 pairs of solid elements, whose values rest on estimated surface energies, were 0.27 J/m² off (root mean square), but the 24 of a metal on a carbide, nitride or boride, mostly measured as liquid drops and then raised by 28% (the median by which the solid metals' calculated surface energies exceed their liquids' measured surface tensions), were 1.3 J/m² too high on average, and their differences hardly beat predicting none (1.15 against 1.26 J/m²). The work functions of 41 faces, nearly all of elements, were 0.31 eV off, and 0.11 eV too low on average. Works between other compounds, and the distance, are unchecked. About a fifth of the library was added after this comparison: most of its magnets, ordered alloys and semimetals, every crystal of over 24 atoms, and those with Pr, Nd or a noble gas.", "properties": {"work of separation": {"bar": "missed, with an error in a change of 1.18 J/m², against a bar of 0.45 and 1.44 for predicting no change", "least_change_taken_as_resolved": "1.45 J/m²"}, "contact potential": {"bar": "missed, with an error in a change of 0.41 eV, against a bar of 0.30 and 0.82 for predicting no change", "least_change_taken_as_resolved": "0.45 eV"}}}, "warnings": ["The 4f electrons of Pr are held in the core, as for a trivalent atom, by pslibrary's PAW files with an added f projector that was set by agreement with VASP.", "Nothing tests how far the two crystals would react in time, or whether this interface could be grown. Other faces, endings or oxygen contents can give very different values."], "caution": "Some of these results are doubtful; see the notes after them.", "substrate": {"formula": "Pr", "space_group": "P6_3/mmc", "lattice_lengths_A": [3.727, 3.727, 11.948], "face": "(0001)", "cells_in_the_ending": 1, "outer_planes_before_relaxing": "Pr, Pr at 3.0 Å", "bare_work_function_eV": 3.36}, "film": {"formula": "WSi2", "space_group": "I4/mmm", "lattice_lengths_A": [3.204, 3.204, 7.795], "face": "(001)", "cells_in_the_ending": 1, "outer_planes_before_relaxing": "Si, W at 1.3 Å, Si at 2.6 Å", "on_the_relaxed_bare_face": "each element's outermost atom lies at a depth of 0.0 Å for Si and 1.2 Å for W", "note": "The lattice lengths are the unstrained crystal's, and the bare levels the strained film's.", "bare_work_function_eV": 4.59}, "fit": "8 cells of WSi₂(001) on 7 of Pr(0001), with [010] along [1-100], in 84.2 Å² and 100 atoms; the film is strained by +1.8% and +0.8% in the plane and −0.3% along its normal", "values": {"work_of_separation_J_per_m2": 3.48, "shortest_distance_across_A": 2.89, "contact_potential_eV": 1.23}, "standard_errors": {}, "definitions": {"work_of_separation_J_per_m2": "The energy to part the interface into two relaxed slabs, with the film still strained.", "shortest_distance_across_A": "The shortest distance between an atom of the substrate and one of the film.", "contact_potential_eV": "The film's work function less the substrate's, on the bare faces that join."}, "search": ["the learned potential PET-MAD, with D3's dispersion, relaxed 32 placings, and has a work of separation of 3.33 J/m² for this one", "Pr ends, before relaxing and in one cell of its face, in Pr, Pr at 3.0 Å", "WSi₂ ends, before relaxing and in one cell of its face, in Si, W at 1.3 Å, Si at 2.6 Å", "the potential has no spin, and was given La in place of Pr"], "other_endings": [], "bonding": "shortest distance across 2.89 Å (Si–Pr, the film's atom first); contacts within 1.17 times their covalent radii and 0.7 Å of both atoms' shortest: Si–Pr 28.5 per nm² at 2.89–3.58 Å, W–Pr 5.9 per nm² at 3.40–3.57 Å", "structure": {"cell_A": [[0.0, 6.456, 0.0], [-13.045, -3.228, 0.0], [0.0, 0.0, 34.56]], "symbols": "Pr Pr Pr Pr Pr Pr Pr Pr Pr Pr Pr Pr Pr Pr Pr Pr Pr Pr Pr Pr Pr Pr Pr Pr Pr Pr Pr Pr Si W Si Si W Si Si W Si Si W Si Si W Si Si W Si Si W Si Si W Si Si W Si Si W Si Si W Si Si W Si Si W Si Si W Si Si W Si Si W Si Si W Si Si W Si Si W Si Si W Si Si W Si Si W Si Si W Si Si W Si", "substrate_atoms": 28, "positions_from_the_learned_potential_A": [[-11.18, 2.15, 6.7], [-11.17, -0.01, 9.49], [-9.12, -1.03, 12.32], [-11.91, -2.65, 15.18], [-7.45, 2.15, 6.7], [-7.44, -0.01, 9.49], [-5.45, -1.02, 12.34], [-7.97, 3.82, 15.43], [-9.31, -1.08, 6.7], [-9.31, 3.22, 9.49], [-7.31, 2.21, 12.58], [-10.3, 0.58, 15.47], [-3.72, 2.15, 6.7], [-3.72, -0.01, 9.49], [-1.69, 5.43, 12.38], [-4.26, 3.75, 15.48], [-5.59, -1.08, 6.7], [-5.58, 3.22, 9.49], [-3.57, 2.22, 12.49], [-6.63, 0.52, 15.44], [-13.04, -1.08, 6.7], [-13.04, 3.22, 9.49], [-11.01, 2.24, 12.52], [-0.76, 3.77, 15.47], [-1.86, 5.37, 6.7], [-1.85, 3.22, 9.49], [-12.86, -1.07, 12.48], [-2.78, 0.51, 15.21], [-2.38, 5.4, 27.86], [-0.75, 3.79, 26.62], [-2.38, 5.4, 25.36], [-0.75, 3.79, 24.06], [-2.38, 5.4, 22.79], [-0.75, 3.79, 21.49], [-2.38, 5.42, 20.16], [-0.75, 3.79, 18.96], [-2.41, 5.27, 17.64], [-2.38, 2.17, 27.86], [-0.75, 0.56, 26.62], [-2.38, 2.17, 25.36], [-0.75, 0.56, 24.06], [-2.38, 2.17, 22.79], [-0.75, 0.56, 21.47], [-2.38, 2.15, 20.17], [-0.75, 0.56, 18.85], [-2.43, 2.29, 17.64], [-5.64, -1.06, 27.86], [-4.01, 3.79, 26.62], [-5.64, -1.06, 25.36], [-4.01, 3.79, 24.06], [-5.64, -1.06, 22.79], [-4.01, 3.79, 21.51], [-5.63, -1.05, 20.21], [-4.05, 3.79, 18.98], [-5.7, -1.15, 17.68], [-5.64, 2.17, 27.86], [-4.01, 0.56, 26.62], [-5.64, 2.17, 25.36], [-4.01, 0.56, 24.06], [-5.64, 2.17, 22.79], [-4.01, 0.56, 21.48], [-5.63, 2.16, 20.21], [-4.02, 0.56, 18.88], [-5.72, 2.26, 17.67], [-8.9, -1.06, 27.86], [-7.27, 3.79, 26.62], [-8.9, -1.06, 25.36], [-7.27, 3.79, 24.06], [-8.9, -1.06, 22.79], [-7.27, 3.79, 21.51], [-8.91, -1.07, 20.21], [-7.3, 3.79, 18.99], [-8.84, -0.95, 17.68], [-8.9, 2.17, 27.86], [-7.27, 0.56, 26.62], [-8.9, 2.17, 25.36], [-7.27, 0.56, 24.06], [-8.9, 2.17, 22.79], [-7.27, 0.56, 21.51], [-8.91, 2.18, 20.2], [-7.24, 0.56, 18.99], [-8.82, 2.07, 17.68], [-12.16, -1.06, 27.86], [-10.53, 3.79, 26.62], [-12.16, -1.06, 25.36], [-10.53, 3.79, 24.06], [-12.17, -1.06, 22.79], [-10.54, 3.79, 21.48], [-12.16, -1.08, 20.17], [-10.52, 3.79, 18.88], [-12.13, -0.94, 17.64], [-12.16, 2.17, 27.86], [-10.53, 0.56, 26.62], [-12.16, 2.17, 25.36], [-10.53, 0.56, 24.06], [-12.17, 2.17, 22.79], [-10.54, 0.56, 21.51], [-12.16, 2.2, 20.16], [-10.5, 0.56, 18.98], [-12.12, 2.06, 17.63]], "relaxed_positions_A": [[-11.18, 2.15, 6.7], [-11.17, -0.01, 9.49], [-9.23, -1.07, 12.54], [-11.91, -2.63, 15.42], [-7.45, 2.15, 6.7], [-7.44, -0.01, 9.49], [-5.41, -1.02, 12.52], [-8.04, 3.81, 15.61], [-9.31, -1.08, 6.7], [-9.31, 3.22, 9.49], [-7.31, 2.22, 12.49], [-10.21, 0.61, 15.72], [-3.72, 2.15, 6.7], [-3.72, -0.01, 9.49], [-1.62, 5.42, 12.49], [-4.36, 3.78, 15.72], [-5.59, -1.08, 6.7], [-5.58, 3.22, 9.49], [-3.65, 2.25, 12.54], [-6.55, 0.57, 15.63], [-13.04, -1.08, 6.7], [-13.04, 3.22, 9.49], [-10.94, 2.16, 12.51], [-0.76, 3.82, 15.71], [-1.86, 5.37, 6.7], [-1.85, 3.22, 9.49], [-12.99, -1.01, 12.54], [-2.66, 0.57, 15.42], [-2.36, 5.42, 28.03], [-0.73, 3.81, 26.78], [-2.36, 5.42, 25.53], [-0.73, 3.81, 24.23], [-2.37, 5.42, 22.95], [-0.73, 3.81, 21.64], [-2.37, 5.45, 20.32], [-0.74, 3.81, 19.11], [-2.41, 5.28, 17.77], [-2.36, 2.19, 28.03], [-0.73, 0.58, 26.78], [-2.36, 2.19, 25.53], [-0.73, 0.58, 24.23], [-2.37, 2.19, 22.95], [-0.74, 0.58, 21.61], [-2.37, 2.17, 20.32], [-0.74, 0.58, 18.97], [-2.41, 2.33, 17.77], [-5.62, -1.04, 28.03], [-4.0, 3.81, 26.78], [-5.62, -1.04, 25.53], [-3.99, 3.81, 24.23], [-5.63, -1.04, 22.95], [-3.98, 3.81, 21.65], [-5.62, -1.03, 20.36], [-4.03, 3.8, 19.12], [-5.68, -1.1, 17.82], [-5.62, 2.19, 28.03], [-4.0, 0.58, 26.78], [-5.62, 2.19, 25.53], [-3.99, 0.58, 24.23], [-5.63, 2.19, 22.95], [-3.99, 0.58, 21.63], [-5.62, 2.19, 20.36], [-4.01, 0.58, 19.0], [-5.7, 2.26, 17.82], [-8.88, -1.04, 28.03], [-7.26, 3.81, 26.78], [-8.89, -1.04, 25.53], [-7.26, 3.81, 24.23], [-8.89, -1.04, 22.95], [-7.26, 3.81, 21.65], [-8.89, -1.04, 20.35], [-7.29, 3.81, 19.11], [-8.82, -0.94, 17.81], [-8.88, 2.19, 28.03], [-7.26, 0.58, 26.78], [-8.89, 2.19, 25.53], [-7.26, 0.58, 24.23], [-8.89, 2.19, 22.95], [-7.26, 0.58, 21.66], [-8.89, 2.2, 20.35], [-7.22, 0.58, 19.12], [-8.8, 2.1, 17.82], [-12.15, -1.04, 28.03], [-10.52, 3.81, 26.78], [-12.15, -1.04, 25.53], [-10.52, 3.81, 24.23], [-12.15, -1.04, 22.95], [-10.52, 3.81, 21.62], [-12.14, -1.06, 20.31], [-10.51, 3.8, 18.99], [-12.12, -0.89, 17.77], [-12.15, 2.19, 28.03], [-10.52, 0.58, 26.78], [-12.15, 2.19, 25.53], [-10.52, 0.58, 24.23], [-12.15, 2.19, 22.95], [-10.53, 0.58, 21.65], [-12.15, 2.22, 20.31], [-10.48, 0.58, 19.12], [-12.11, 2.06, 17.77]], "largest_force_eV_per_A": 0.067}, "notes_on_the_results": {"warnings": ["The joined cell has rearranged, moving an atom of Pr in Pr by 2.8 Å, and another search could end elsewhere.", "Alone, the slab of Pr has rearranged, moving an atom of Pr by 2.1 Å, much as in the joined cell. Its bare levels are that slab's, and the work is measured against it."]}, "run_times": ["structure search with the learned potential PET-MAD and D3 (100 atoms): 170 s on 16 vCPUs (Intel Xeon).", "r²SCAN+rVV10 relaxation of a slab in our DFT code, 2 runs (72 to 100 atoms): 97 to 498 s each on 16 vCPUs (AMD EPYC, Intel Xeon).", "r²SCAN+rVV10 single point of a slab in our DFT code, 2 runs (72 to 100 atoms): 141 to 199 s each on 16 vCPUs (AMD EPYC, Intel Xeon).", "r²SCAN+rVV10 relaxation of a slab in our DFT code (28 atoms): 440 s on 16 vCPUs (Intel Xeon).", "r²SCAN+rVV10 single point of a slab in our DFT code (28 atoms): 269 s on 16 vCPUs (Intel Xeon)."]}